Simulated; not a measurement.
{"material": "amorphous SiO₂/largely crystalline HfO₂ with an oxide layer of 75% Dy and 25% Ca", "family": "dipole layers between amorphous silica and largely crystalline hafnia", "design": {"dopant": "Ca", "codopant": "Dy", "share": 75}, "added_cations_1e14_per_cm2": {"Ca": 1.81, "Dy": 5.44}, "method": "Learned potentials made this structure. NEP89 quenched the two films, and PET-MAD relaxed them, and then, with every mass set to 25 u, melted the middle of the stack at 5000 K, held it at 3200 K for 4.5 ps, cooled it to 1400 K in 9 ps and then to 100 K, and relaxed it. r²SCAN in our DFT code at 500 eV (PAW, Γ point, dipole correction) then relaxed it for up to 12 steps, towards 0.12 eV/Å. Atoms tagged 0 stayed where the potentials put them, and those tagged 2 moved as one body. The undoped stacks' and crystalline oxides' values were calculated beforehand in our DFT code, with the same PAW files. A threshold shift is the vacuum step of a blank, which is the same stack with a layer of HfO₂, less this stack's. The learned potential is poor for open 4f shells, so it melted Y in place of Dy, and only the DFT relaxation tells the two apart. There Dy is trivalent, with its 4f electrons held in the core, so their levels are left out of the gap.", "check_against_measurements": "This method missed its check: for six elements, differences between mean shifts were 0.32 V off, where 0.25 was allowed and predicting no change gives 0.44. That supports a large change's direction, and not its size. The other quantities are unchecked. No measured shift was compared for Ca. Measured with Dy alone, in other stacks: about −0.25 V from a 1 nm cap, of which an unknown share reached the interface (Van Elshocht et al., Journal of Vacuum Science and Technology B 27, 209, 2009).", "limits": "There is no silicon channel, gate metal or fixed charge, and the layer was put at the interface by hand. The potentials have no explicit long-range electrostatics. PET-MAD's energies favour large dipoles more than r²SCAN's do, so it probably exaggerates differences between layers. The slab's free faces can set its gap. The melt's height is fixed by an assumed volume for each oxide, which the added thickness mostly repeats.", "note": "This is one small glass. Its step scatters from glass to glass by 0.6 to 1.2 V, depending on the layer, so only the mean of many is a prediction. A state's shares are as our DFT code divides it among the atoms, and another division would give other shares.", "caution": "Some of these results are doubtful; see the notes after them.", "zero_of_the_shifts": "The blank only adds HfO₂ to HfO₂, which should shift nothing, yet its vacuum step lies 0.26 ± 0.05 V from that of the stack with no layer, for an unknown cause. So the zero of these shifts is unsure by about that much, and those from the blank were mostly more negative than the measured ones.", "threshold_shift_of_all_cells_V": {"mean": -0.595, "standard_error": 0.078, "cells": 128, "mean_from_the_stack_with_no_layer": -0.33}, "r2SCAN": {"vacuum_step_hafnia_less_silica_eV": -0.701, "slab_gap_eV": 4.252, "highest_filled_state_shares": {"O": 0.94, "Si": 0.0, "Hf": 0.05, "Dy": 0.0, "Ca": 0.01}, "lowest_empty_state_shares": {"O": 0.42, "Si": 0.0, "Hf": 0.54, "Dy": 0.03, "Ca": 0.0}, "threshold_shift_V": -0.529, "largest_force_left_eV_per_angstrom": 0.268, "dopants": {"Ca": {"effective_coordination_number": 4.35, "oxygen_bond_angstrom": 2.368, "share_of_its_oxygens_on_Si": 0.44, "share_of_its_oxygens_on_Hf": 1.0}, "Dy": {"effective_coordination_number": 4.94, "oxygen_bond_angstrom": 2.261, "share_of_its_oxygens_on_Si": 0.22, "share_of_its_oxygens_on_Hf": 0.83}}, "Si_O_Si_bridges": 42, "oxygens_on_one_Si": 12, "O_O_bonds": 0}, "structure_from_the_learned_potentials": {"cell_angstrom": [10.5, 10.5, 29.0], "elements": "O Si O O Si Si O O O O O Si O Si O Si O O Si O O O O Si Si O Si O Si O Si O O O Si Si O O Si O O O Si O Si O Si Si Si O O O Si Si O O O Si O O O O O O O Si O O O O O O O O O Hf Hf O O O O O O O O Hf O O O O O O O Hf O O O O O O Hf Hf O O O O Hf O Hf Hf O O O Hf Hf O O O O Hf O O O Hf O Hf O O O Hf Hf Hf O Hf O Hf O Hf Hf Hf Hf O O Hf O Dy O Dy O O O Dy O O O O O Ca Dy Dy O Dy Ca", "tags": "1000001100100110001011011011110010101011100100010011000011100010000010102122111222221221122212122111122111111221111212211121222222222211112211111111111111111111111", "positions_angstrom": [[8.334, 9.507, 9.672], [5.124, 1.172, 6.267], [5.323, 3.706, 8.605], [8.865, 1.651, 5.97], [7.66, 2.62, 6.489], [10.136, 1.412, 6.94], [9.091, 5.613, 12.042], [3.971, 0.373, 10.353], [8.237, 4.099, 6.237], [4.528, 6.225, 8.611], [8.402, 2.049, 16.797], [8.641, 9.618, 8.097], [7.549, 8.554, 5.246], [5.268, 1.323, 14.092], [4.777, 2.687, 14.775], [0.167, 6.698, 8.631], [8.772, 8.165, 7.395], [3.753, 8.69, 9.072], [2.899, 10.016, 9.483], [9.89, 0.076, 7.819], [1.031, 5.02, 11.339], [4.997, 1.367, 12.515], [0.75, 8.021, 7.835], [9.553, 7.13, 11.578], [0.656, 0.245, 11.436], [2.434, 0.303, 8.131], [7.226, 8.785, 10.607], [8.05, 7.816, 11.592], [2.248, 3.959, 11.031], [3.43, 4.518, 10.098], [5.025, 7.752, 8.656], [9.002, 6.321, 5.427], [6.209, 1.756, 10.309], [10.246, 2.674, 7.969], [10.071, 4.38, 11.688], [6.013, 2.256, 8.802], [10.22, 1.161, 10.397], [3.163, 4.462, 7.208], [0.006, 2.563, 9.606], [2.733, 3.573, 12.539], [6.331, 9.894, 11.403], [3.552, 1.296, 5.887], [1.809, 5.321, 6.906], [4.93, 10.344, 14.677], [9.44, 5.14, 6.455], [1.423, 5.681, 8.459], [2.34, 0.419, 6.521], [9.558, 1.085, 16.282], [8.935, 7.883, 5.787], [7.305, 10.165, 7.373], [1.594, 9.798, 10.45], [10.169, 3.279, 12.858], [4.047, 4.688, 8.6], [1.264, 8.144, 6.286], [5.156, 1.198, 7.905], [0.493, 4.634, 6.185], [6.207, 7.898, 9.736], [5.332, 0.655, 11.128], [9.526, 3.652, 10.324], [9.471, 5.82, 7.933], [0.996, 1.225, 6.116], [10.416, 8.448, 5.382], [1.633, 1.089, 12.399], [2.024, 6.709, 6.039], [6.22, 2.295, 5.777], [6.49, 9.203, 6.324], [7.465, 2.416, 8.093], [5.609, 8.139, 7.18], [10.171, 7.148, 10.08], [2.268, 9.375, 5.999], [1.552, 2.857, 10.025], [5.518, 10.246, 5.59], [4.497, 5.046, 23.704], [6.315, 6.575, 18.045], [6.981, 10.295, 21.937], [8.456, 3.295, 23.324], [1.672, 7.038, 19.263], [6.162, 8.585, 19.919], [0.8, 3.566, 17.624], [1.731, 3.292, 21.938], [4.499, 8.544, 23.701], [6.978, 3.296, 21.941], [9.703, 3.304, 21.736], [4.499, 1.545, 23.701], [1.78, 3.988, 15.122], [5.866, 5.046, 22.231], [4.456, 10.297, 21.744], [0.18, 0.663, 17.407], [6.135, 3.506, 18.053], [1.731, 6.792, 21.94], [2.057, 1.54, 23.751], [9.751, 1.547, 23.69], [8.462, 1.563, 19.554], [0.618, 5.042, 22.223], [0.742, 1.613, 20.057], [7.311, 8.546, 23.752], [2.056, 5.04, 23.753], [3.088, 1.318, 17.836], [3.707, 6.899, 18.735], [5.886, 1.532, 20.109], [2.141, 10.305, 16.763], [0.621, 8.541, 22.221], [4.452, 6.797, 21.746], [6.137, 5.01, 20.146], [8.76, 9.282, 19.125], [2.274, 1.501, 15.476], [7.166, 10.407, 19.482], [1.636, 9.359, 18.46], [9.993, 8.88, 14.252], [0.621, 1.541, 22.22], [7.312, 1.544, 23.751], [9.488, 7.132, 15.065], [7.787, 8.963, 14.021], [0.027, 10.221, 19.35], [7.193, 3.161, 19.661], [2.057, 8.543, 23.752], [6.356, 10.058, 17.662], [6.98, 6.795, 21.942], [1.734, 10.292, 21.935], [1.344, 2.362, 13.917], [0.04, 7.719, 12.662], [3.676, 8.941, 16.788], [9.75, 5.047, 23.697], [10.484, 3.509, 19.39], [9.751, 8.544, 23.692], [8.457, 6.793, 23.325], [4.451, 3.3, 21.746], [9.704, 6.796, 21.736], [7.309, 5.045, 23.754], [3.202, 3.291, 23.33], [8.457, 10.293, 23.322], [5.868, 1.544, 22.23], [9.707, 10.296, 21.736], [3.203, 10.291, 23.327], [0.508, 8.386, 20.223], [5.234, 8.259, 17.918], [5.057, 6.574, 13.805], [4.746, 5.06, 18.418], [3.203, 6.791, 23.33], [5.869, 8.545, 22.229], [6.908, 9.872, 15.513], [1.264, 9.297, 15.155], [0.865, 5.16, 20.073], [2.632, 3.077, 16.942], [4.122, 4.584, 16.526], [6.734, 3.181, 15.976], [10.143, 1.602, 14.833], [7.719, 6.661, 19.708], [6.908, 1.311, 14.45], [0.765, 6.626, 17.689], [3.302, 3.802, 18.871], [0.663, 5.9, 15.721], [8.705, 4.5, 19.293], [8.925, 10.118, 15.878], [10.002, 10.203, 12.464], [7.459, 4.788, 14.997], [6.002, 8.093, 15.906], [8.702, 1.487, 12.95], [7.221, 6.737, 14.345], [3.86, 8.188, 14.718], [2.484, 6.57, 14.823], [3.75, 4.859, 14.258], [3.448, 1.853, 19.963]]}, "structure_after_r2SCAN": {"cell_angstrom": [10.5, 10.5, 29.0], "elements": "O Si O O Si Si O O O O O Si O Si O Si O O Si O O O O Si Si O Si O Si O Si O O O Si Si O O Si O O O Si O Si O Si Si Si O O O Si Si O O O Si O O O O O O O Si O O O O O O O O O Hf Hf O O O O O O O O Hf O O O O O O O Hf O O O O O O Hf Hf O O O O Hf O Hf Hf O O O Hf Hf O O O O Hf O O O Hf O Hf O O O Hf Hf Hf O Hf O Hf O Hf Hf Hf Hf O O Hf O Dy O Dy O O O Dy O O O O O Ca Dy Dy O Dy Ca", "tags": "1000001100100110001011011011110010101011100100010011000011100010000010102122111222221221122212122111122111111221111212211121222222222211112211111111111111111111111", "positions_angstrom": [[8.338, 9.505, 9.674], [5.124, 1.172, 6.267], [5.323, 3.706, 8.605], [8.865, 1.651, 5.97], [7.66, 2.62, 6.489], [10.136, 1.412, 6.94], [9.09, 5.604, 12.025], [3.977, 0.369, 10.347], [8.237, 4.099, 6.237], [4.528, 6.225, 8.611], [8.582, 2.198, 16.644], [8.641, 9.618, 8.097], [7.549, 8.554, 5.246], [5.269, 1.241, 14.07], [4.714, 2.512, 14.869], [0.167, 6.698, 8.631], [8.772, 8.165, 7.395], [3.753, 8.69, 9.072], [2.907, 10.012, 9.475], [9.89, 0.076, 7.819], [1.048, 5.012, 11.334], [4.993, 1.39, 12.501], [0.75, 8.021, 7.835], [9.549, 7.12, 11.559], [0.685, 0.218, 11.403], [2.434, 0.303, 8.131], [7.223, 8.785, 10.601], [8.03, 7.779, 11.572], [2.271, 3.959, 11.008], [3.433, 4.547, 10.081], [5.025, 7.752, 8.656], [9.002, 6.321, 5.427], [6.217, 1.756, 10.303], [10.246, 2.674, 7.969], [10.088, 4.377, 11.678], [6.013, 2.256, 8.802], [10.241, 1.153, 10.378], [3.163, 4.462, 7.208], [0.02, 2.56, 9.601], [2.838, 3.549, 12.459], [6.34, 9.905, 11.395], [3.552, 1.296, 5.887], [1.809, 5.321, 6.906], [4.978, 10.237, 14.569], [9.44, 5.14, 6.455], [1.423, 5.681, 8.459], [2.34, 0.419, 6.521], [9.637, 1.091, 16.158], [8.935, 7.883, 5.787], [7.305, 10.165, 7.373], [1.604, 9.754, 10.42], [10.198, 3.296, 12.858], [4.047, 4.688, 8.6], [1.264, 8.144, 6.286], [5.156, 1.198, 7.905], [0.493, 4.634, 6.185], [6.206, 7.906, 9.729], [5.334, 0.665, 11.123], [9.54, 3.647, 10.32], [9.471, 5.82, 7.933], [0.996, 1.225, 6.116], [10.416, 8.448, 5.382], [1.691, 1.082, 12.305], [2.024, 6.709, 6.039], [6.22, 2.295, 5.777], [6.49, 9.203, 6.324], [7.465, 2.416, 8.093], [5.609, 8.139, 7.18], [10.15, 7.15, 10.062], [2.268, 9.375, 5.999], [1.566, 2.874, 9.987], [5.518, 10.246, 5.59], [4.752, 4.817, 23.438], [6.526, 6.396, 17.799], [7.237, 10.066, 21.67], [8.712, 3.066, 23.057], [1.942, 6.642, 19.195], [6.351, 8.345, 19.702], [1.095, 3.414, 17.361], [1.987, 3.063, 21.671], [4.755, 8.315, 23.434], [7.234, 3.067, 21.674], [9.959, 3.074, 21.47], [4.755, 1.316, 23.435], [2.082, 3.94, 14.957], [6.122, 4.817, 21.964], [4.712, 10.068, 21.477], [0.256, 0.577, 17.245], [6.282, 3.274, 17.881], [1.987, 6.562, 21.673], [2.312, 1.311, 23.485], [10.007, 1.318, 23.423], [8.728, 1.255, 19.297], [0.874, 4.813, 21.956], [0.945, 1.467, 19.836], [7.566, 8.317, 23.486], [2.312, 4.81, 23.486], [3.567, 1.238, 17.441], [3.926, 6.699, 18.583], [6.152, 1.294, 19.853], [2.322, 10.267, 16.662], [0.877, 8.312, 21.954], [4.708, 6.568, 21.479], [6.424, 4.795, 19.898], [8.95, 8.94, 18.977], [2.299, 1.39, 15.317], [7.382, 10.139, 19.284], [2.007, 9.808, 18.523], [10.062, 8.785, 14.264], [0.877, 1.312, 21.953], [7.568, 1.315, 23.484], [9.601, 6.999, 15.0], [7.893, 8.894, 13.925], [0.186, 10.102, 19.186], [7.457, 2.926, 19.388], [2.312, 8.314, 23.485], [6.521, 9.84, 17.478], [7.236, 6.566, 21.675], [1.99, 10.063, 21.668], [1.446, 2.359, 13.835], [0.069, 7.688, 12.612], [3.774, 8.799, 16.671], [10.005, 4.818, 23.43], [10.698, 3.255, 19.061], [10.007, 8.314, 23.426], [8.713, 6.564, 23.058], [4.707, 3.071, 21.48], [9.96, 6.567, 21.469], [7.565, 4.816, 23.488], [3.458, 3.062, 23.064], [8.713, 10.064, 23.055], [6.124, 1.315, 21.963], [9.963, 10.066, 21.469], [3.459, 10.062, 23.061], [0.888, 8.186, 19.904], [5.368, 8.053, 17.702], [5.076, 6.774, 13.398], [4.995, 4.891, 18.293], [3.459, 6.562, 23.064], [6.125, 8.316, 21.963], [6.942, 9.772, 15.378], [1.375, 9.135, 15.097], [1.088, 4.863, 19.841], [2.982, 2.996, 16.661], [4.459, 4.547, 16.362], [6.75, 3.159, 15.789], [10.23, 1.567, 14.705], [7.982, 6.526, 19.437], [6.916, 1.271, 14.389], [1.088, 6.544, 17.536], [3.512, 3.649, 18.646], [0.905, 5.812, 15.586], [8.937, 4.278, 19.003], [8.94, 10.148, 15.762], [10.056, 10.157, 12.432], [6.674, 4.702, 14.385], [6.049, 7.949, 15.678], [8.774, 1.428, 12.911], [7.148, 6.726, 13.99], [3.847, 8.177, 14.531], [2.708, 6.432, 14.694], [4.14, 4.848, 14.088], [3.655, 1.55, 19.625]]}, "notes_on_the_results": {"known_limit": "Where our DFT code holds a lanthanide's 4f shell in the core, it uses pslibrary's PAW files with an added f projector. That projector was set by agreement with VASP, so a repeat in VASP isn't wholly independent. "}, "run_times": ["melt and quench of 2 cells with the learned potential PET-MAD, 64 runs (163 atoms): 2,611 to 8,496 s each on 4 vCPUs (AMD EPYC, Intel Xeon).", "r²SCAN relaxation in our DFT code, 128 runs (163 atoms): 133 to 1,072 s each on 16 vCPUs (AMD EPYC, Intel Xeon).", "HSE06 single point in our DFT code, 4 runs (163 atoms): 507 to 1,267 s each on 16 vCPUs (AMD EPYC, Intel Xeon)."]}